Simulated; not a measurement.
{"formula": "La4Ni3O10", "space_group": "Cmce", "property": "a calculation that gave no result", "of": "relaxed structure and ground state", "method": {"name": "vdW-DF2", "program": "VASP 6.6.1", "in_general": "The crystal is relaxed with density functional theory in VASP, a plane-wave PAW code, using vdW-DF2, a nonlocal van der Waals functional, with spin. DFT starts from a learned potential's guess (PET-MAD or PET-OMat) where that lies near the starting structure, and from the starting structure too where the guess goes far. A few collinear magnetic orders are tried wherever a moment survives, and the relaxation keeps the starting symmetry unless such an order lowers it. All this is at 0 K, for perfectly ordered crystals, without zero-point energy, spin–orbit coupling or a Hubbard U. VASP gives the energies, forces and stresses, and our own optimiser moves the atoms and the cell, with the stress corrected for the finite cutoff."}, "notes": ["Its times may leave out other runs that it had begun."], "structure": {"relaxed_in": null, "starting_structure": "a measured one from the Crystallography Open Database", "before_relaxation": {"space_group": "Cmce", "cell": {"a": 5.413, "b": 27.96, "c": 5.462}, "sites": [["La", "8f", 0, 0.0674, 0.4985], ["La", "8f", 0, 0.1997, 0.4908], ["Ni", "4a", 0, 0, 0], ["Ni", "8f", 0, 0.138, 0.9963], ["O", "8e", 0.25, 0.0057, 0.25], ["O", "8e", 0.25, 0.1338, 0.25], ["O", "8e", 0.25, 0.3549, 0.25], ["O", "8f", 0, 0.0689, 0.9553], ["O", "8f", 0, 0.2147, 0.0301]]}}, "notes_on_the_results": {"notes": ["It was stopped before it finished."]}, "run_times": {"this_calculation": ["The learned potential PET-OMat, first guess at the structure, which DFT may not use (34 atoms): 14 s on 4 vCPUs (AMD EPYC).", "VASP, vdW-DF2 single point, 45 runs: from 8.3 min (34 atoms, 30 k-points, light settings) to 8.6 h (68 atoms, 24 k-points, spin-polarised, light settings) on 32 vCPUs, summing to 103 h.", "The learned potential PET-OMat, finite-difference Hessian to precondition DFT's relaxation, 7 runs: from 10 s (34 atoms) to 26 s (68 atoms) on 4 vCPUs, summing to 1.7 min.", "VASP, vdW-DF2 relaxation, 6 runs (34 atoms, spin-polarised): from 66 min (100 k-points, 3 steps) to 7.3 h (60 k-points, 7 steps) on 32 vCPUs, summing to 23 h.", "VASP, vdW-DF2 relaxation, unfinished (68 atoms, 24 k-points, spin-polarised): 5.0 h on 32 vCPUs (AMD EPYC).", "VASP, vdW-DF2 single point, unfinished (68 atoms, 30 k-points, spin-polarised, light settings): 10 h on 32 vCPUs (AMD EPYC).", "VASP, vdW-DF2 single point, with its SCF unconverged, 2 runs (34 atoms, 30 k-points, spin-polarised, light settings): 1.9 to 2.2 h each on 32 vCPUs (AMD EPYC).", "VASP, check of an input that wasn't run, unfinished: 2 s on 32 vCPUs (AMD EPYC).", "VASP, vdW-DF2 single point with band energies, unfinished (68 atoms, 50 k-points, spin-polarised): 10 h on 32 vCPUs (AMD EPYC).", "Together these used 4957 vCPU-hours."]}}